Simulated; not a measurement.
{"step": "Al(CH3CH(CH2)CH3)Br2* → Al(CH3CH(CH2)CH3)Br* + Br*", "abbreviations": {"CH3CH(CH2)CH3": "isobutyl, C4H9"}, "face": "Al₃Ta(110)", "about": "Part of a network of reactions for the thermal atomic layer deposition of Al3Ta on itself. The slab was cut from the crystal at rev-vdW-DF2's lattice (a = 3.846, c = 8.550 Å), and is 8.1 Å thick, with its lowest 57% of atoms held and Al outermost. In rev-vdW-DF2 it had the lowest surface energy of 23 endings of 9 low-index faces that aren't polar, each in its smallest cell, at chemical potentials midway between those of the film's equilibria with its two neighbouring solids. In rev-vdW-DF2's tests of this slab with Cl, CO and an adatom, a finer k-mesh than the energies' moved an energy of adsorption by up to 0.01 eV (0.7%), a wider cell (where the site was the same) by 0.01 eV (0.6%), and more held layers by 0.04 eV (2.3%), where the percentages are of those energies' mean size.", "method": "Plane-wave PAW DFT in our DFT code. rev-vdW-DF2 made the structures and vibrations, from starts that learned potentials proposed, and r²SCAN+rVV10, optB88-vdW and RPBE are single points on those structures. optB88-vdW is close kin to rev-vdW-DF2, so their agreement shows little, and RPBE has no dispersion, so it binds large fragments too weakly. A star marks what is adsorbed. Each fragment is alone in its cell on a clean face, where a film that grows is crowded and rough. Energies are electronic, with no zero-point energy unless they say so. The slab is Al66Ta18, with its lowest 48 atoms held, in a cell of 1.40 nm² by 27.5 Å, with a dipole correction. Its k-mesh is 2×2 shifted for structures and 3×3 for energies, which are extrapolated from a Gaussian smearing of 0.2 eV. Each energy had a search for lower electronic states. rev-vdW-DF2's also tested for a magnet, and the other methods have spin only where it found one. Wavenumbers are with the slab held still, so by the reduced mass the stretch of a bond to one of its atoms is too low, by up to about half where that atom is much the lighter. Reactants and products are each at their lowest found, and apart, from runs that aren't among those timed here. Free molecules and solids were relaxed in rev-vdW-DF2 too, in cells and meshes of their own, and each method has one cutoff for them and the slab. Atoms count as bonded within 1.22 times the sum of their covalent radii plus 0.1 Å, and hollows of different stacking aren't told apart.", "search": "The learned potential PET-MAD began 18 scans and 40 guesses with the bonds half made, and refined the lowest, which it also tried at 24 other places. Another learned potential climbed from 32 copies of the lowest tops. DFT tried 4 of the lowest paths, and a lower one may exist. Moves between sites and conformers are taken to be faster than the step. One calculator jumped between all these structures, which is the likely cause of any warning on its trajectory's energy.", "known_errors": ["Against 15 barriers of small molecules on Ru, Rh, Ir and NiAl, derived from measurements (three are those of functionals that match molecular beams, one of them RPBE), the mean absolute error was 0.41 eV (46% of the mean size) in rev-vdW-DF2, 0.50 (55%) in r²SCAN+rVV10, 0.35 (39%) in optB88-vdW and 0.16 (18%) in RPBE. On average rev-vdW-DF2 put the 7 from the gas 0.56 eV (77%) too low, the 5 splittings on the surface 0.29 eV (31%) too low and the 3 recombinations 0.28 eV (22%) too high. In rev-vdW-DF2, 29 differences between them of over 0.2 eV (0.87 on average) were 58% off, and 86% had the right sign. So rev-vdW-DF2 missed our pass mark (0.2 eV and 25%, with differences under 50% off and 85% right in sign). RPBE met it. Trends between faces are barely tested. No measured case had a halogen, a precursor or a large ligand, or was on Mo or a silicide.", "In all 26 whole reactions that were checked against tabulated enthalpies (of metal halides, carbonyls and RuO₄), all four methods put the way from the gaseous precursor to the film too far uphill, by a mean 1.6 to 1.9 eV a molecule (47% to 57% of the mean size). Their spread doesn't show this error, and how it's shared among the steps is unknown.", "A random 162 steps were searched again on PET-MAD alone, about three times as hard and from another seed. In rev-vdW-DF2 its top was over 0.1 eV lower (about 14% of a typical barrier) in 24, and that much higher in 11. Only 10 of the lower ones were converged saddles that lead to the products, and those were at most 0.5 eV lower.", "As a test of the program alone, VASP made r²SCAN+rVV10 single points on the same structures for 1099 steps of smaller fragments without spin. Its barriers differed from our DFT code's by a mean 0.004 eV (0.6% of their mean size), and by at most 0.03."], "outcome": "The top is a saddle that was converged on DFT's forces, with a negative curvature along its mode. DFT relaxations from its two sides gave the structures before and after it. Those could stop at 0.05 eV/Å, so either may be a shelf and no true minimum.", "top_above_the_reactants_eV": {"rev-vdW-DF2": 0.35, "r²SCAN+rVV10": 0.37, "optB88-vdW": 0.35, "RPBE": 0.25, "range": "0.12 eV, 36% of their mean size (0.02 eV without RPBE)"}, "top_above_the_free_molecule_eV": {"rev-vdW-DF2": -1.89, "r²SCAN+rVV10": -1.97, "optB88-vdW": -1.9, "RPBE": -0.73, "range": "1.24 eV, 76% of their mean size (0.08 eV without RPBE)", "signs": "agree"}, "reaction_energy_eV": {"rev-vdW-DF2": 0.36, "r²SCAN+rVV10": 0.41, "optB88-vdW": 0.39, "RPBE": 0.16, "range": "0.25 eV, 76% of their mean size (0.05 eV without RPBE)", "signs": "agree"}, "rates": {"about": "By transition-state theory, at kT/h over the highest in free energy of the top and the two sides, with no tunnelling, diffusion or count of equivalent paths. Where two fragments meet, a constant is per site, and is to be multiplied by both coverages. The adsorbate's atoms vibrate harmonically on a rigid slab, with imaginary modes and those under 50 cm⁻¹ raised to that, which understates the entropy of what is loosely bound.", "°C": [200, 300, 400], "forward": {"rev-vdW-DF2_zero_point_change_to_the_top_eV": 0.0, "rev-vdW-DF2_prefactor_over_the_top_at_300_°C_per_s": "3.7e+12", "log10_rate_constant_per_s": {"rev-vdW-DF2": [8.9, 9.5, 10.0], "r²SCAN+rVV10": [8.7, 9.4, 9.8], "optB88-vdW": [8.8, 9.5, 9.9], "RPBE": [9.9, 10.4, 10.7], "range": [1.2, 1.0, 0.9], "range_without_RPBE": [0.2, 0.1, 0.2]}}, "backward": {"rev-vdW-DF2_zero_point_change_to_the_top_eV": 0.01, "rev-vdW-DF2_prefactor_over_the_top_at_300_°C_per_s": "6.8e+11", "log10_rate_constant_per_s": {"rev-vdW-DF2": [11.9, 11.9, 11.9], "r²SCAN+rVV10": [12.2, 12.2, 12.1], "optB88-vdW": [12.1, 12.0, 12.0], "RPBE": [10.8, 11.0, 11.1], "range": [1.4, 1.2, 1.0], "range_without_RPBE": [0.3, 0.3, 0.2]}}, "from_the_gas": {"about": "Of an ideal gas that is trapped at every collision, and then either leaves or takes this step, on 15 sites a nm².", "collisions_per_site_and_s_at_10_Pa": [5200.0, 4700.0, 4300.0], "log10_chance_per_collision": {"rev-vdW-DF2": [0.0, 0.0, 0.0], "r²SCAN+rVV10": [0.0, 0.0, 0.0], "optB88-vdW": [0.0, 0.0, 0.0], "RPBE": [0.0, -0.2, -0.7], "range": [0.0, 0.2, 0.7], "range_without_RPBE": [0.0, 0.0, 0.0]}}}, "in_rev-vdW-DF2": {"apart": {"Al(CH3CH(CH2)CH3)Br2*": "Al to 4 Al and 1 Ta; Br to 1 Al (×2)", "Al(CH3CH(CH2)CH3)Br*": "Al to 4 Al and 1 Ta; Br to 1 Al", "Br*": "Br to 2 Al"}, "along_the_path": {"before": {"eV_against_the_top_on_the_structures_mesh": -0.22, "parting_Al1–Br2_Å": 2.58, "bonded": "Al to 4 Al and 1 Ta; Br to 1 Al (×2)"}, "top": {"eV_against_the_top_on_the_structures_mesh": 0.0, "parting_Al1–Br2_Å": 3.38, "bonded": "Al to 4 Al and 1 Ta; Br to 2 Al; Br to 1 Al"}, "after": {"eV_against_the_top_on_the_structures_mesh": -0.01, "parting_Al1–Br2_Å": 3.69, "bonded": "Al to 4 Al and 1 Ta; Br to 2 Al; Br to 1 Al"}}, "at_the_top": {"bonds_to_the_slab_Å": {"Al1–Ta(s)": [2.72], "Al1–Al(s)": [2.9, 3.0, 3.01, 3.09], "Br2–Al(s)": [2.53, 2.82], "Br3–Al(s)": [2.54]}, "own_bonds_Å": {"Al1–Br3": 2.55, "Al1–C4": 2.0, "C4–C7": 1.54, "C7–C9": 1.53, "C7–C13": 1.53}, "bader_charge_e": -1.05, "bader_charges_e": {"Al1": 1.25, "Br2": -0.78, "Br3": -0.81, "C4": -0.68, "C7": 0.09, "C9": 0.02, "C13": 0.01}, "work_function_eV": {"clean": 4.01, "with_it": 4.22}, "d_band_centre_of_the_bonded_atoms_when_clean_eV": 0.47, "largest_move_of_a_slab_atom_Å": 0.12, "wavenumbers_cm-1": "33i 34 43 53 58 69 90 99 116 123 135 150 226 237 251 269 347 363 480 542 654 791 898 940 947 1000 1011 1153 1164 1185 1292 1319 1346 1363 1378 1426 1438 1448 1451 2854 2876 2912 2914 2934 2969 2990 3000 3002", "structure_Å": "Al1 0.00 0.00 1.51; Br2 2.64 -1.93 2.34; Br3 1.44 1.79 2.61; C4 -1.38 -0.31 2.92; H5 -1.53 0.70 3.34; H6 -2.30 -0.54 2.35; C7 -1.23 -1.31 4.08; H8 -2.16 -1.26 4.67; C9 -0.07 -0.94 5.01; H10 -0.18 0.08 5.39; H11 -0.03 -1.63 5.87; H12 0.90 -1.01 4.48; C13 -1.10 -2.75 3.57; H14 -1.06 -3.47 4.41; H15 -1.95 -3.03 2.93; H16 -0.17 -2.89 2.98; Ta(s) 0.18 -0.07 -1.20; Al(s) -1.22 2.10 -0.06; Al(s) 1.55 -2.26 0.08; Al(s) 1.60 2.12 0.09; Al(s) -1.21 -2.26 -0.05; Al(s) 4.28 -2.22 0.05"}}, "notes": ["No barrier was sought between the gas and its adsorbed state.", "In r²SCAN+rVV10, optB88-vdW the top lies below the reactants or the products, so the barrier is only the rise to the higher of those."], "run_times": ["a search for a fragment's poses with the learned potential PET-MAD (100 atoms): 796 s on 16 vCPUs (AMD EPYC).", "a search for a step's saddles with the learned potential PET-MAD (100 atoms): 809 s on 16 vCPUs (AMD EPYC).", "rev-vdW-DF2 search for a saddle and its ends in our DFT code, with the learned potential PET-MAD choosing the steps, 2 runs (100 atoms): 262 to 1,135 s each on 16 vCPUs (Intel Xeon).", "rev-vdW-DF2 relaxation of a slab in our DFT code (84 atoms): 35 s on 16 vCPUs (AMD EPYC).", "rev-vdW-DF2 single point on a slab in our DFT code, with a search for lower electronic states, 3 runs (84 to 100 atoms): 17 to 252 s each on 16 vCPUs (AMD EPYC).", "r²SCAN+rVV10 single point on a slab in our DFT code, with a search for lower electronic states, 2 runs (84 to 100 atoms): 101 to 366 s each on 16 vCPUs (AMD EPYC, Intel Xeon).", "optB88-vdW single point on a slab in our DFT code, with a search for lower electronic states, 2 runs (84 to 100 atoms): 38 to 108 s each on 16 vCPUs (AMD EPYC, Intel Xeon).", "RPBE single point on a slab in our DFT code, with a search for lower electronic states, 2 runs (84 to 100 atoms): 43 to 126 s each on 16 vCPUs (AMD EPYC, Intel Xeon).", "searches for saddles and their ends with a learned potential, and not DFT (100 atoms): 21 s on one shared H100.", "rev-vdW-DF2 force constants of an adsorbate by finite differences in our DFT code, 3 runs (100 atoms): 797 to 1,120 s each on 16 vCPUs (Intel Xeon)."]}